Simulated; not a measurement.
{"formula": "CaBi2Ta2O9", "space_group": "Cmc2_1", "property": "Seebeck coefficient against doping and temperature", "of": {"carriers": "electrons"}, "method": {"name": "Boltzmann equation at a constant relaxation time, on HSE06's bands with spin–orbit coupling, as our own script fitted them to its levels and r²SCAN's", "program": "The DFT code and BoltzTraP2 26.3.1", "known_error": "In our only tests with gaps over 1 eV in r²SCAN, on three oxides and TiCoSb, whose gaps reach 2.2 eV, it fell short of all 14 measured coefficients, typically by a third. Our checks add no k-points between the lines that a note describes, so a value can occasionally be off by several times what they show, above all where many bands cross near an edge, as in a supercell."}, "notes": ["Each mass is that of one parabolic band with as many electrons and the same conductivity or Seebeck coefficient.", "While one sign of carrier conducts, the coefficient depends on how the relaxation time changes with energy, and not on its length. The second set of values has scattering in proportion to the density of states, which in doped crystals missed measurements by more, nearly always falling short, and sometimes had the wrong sign.", "Doping only moves the Fermi level in the static crystal's bands, which is crude at 10²¹ per cm³. Phonon drag and polarons are left out, and whether the crystal can be so doped or so heated isn't calculated.", "The remaining notes are on the crystal's structure and ground state.", "With spin–orbit coupling a gap in r²SCAN is usually too narrow, so it needn't be nearer the real one than the gap without."], "caution": "Some of these results are doubtful; see the notes after them.", "structure": {"cell": {"a": 25.101, "b": 5.435, "c": 5.491}, "sites": [["Ca", "4a", 0, 0.2447, 0], ["Bi", "8b", 0.1989, 0.2213, 0.0418], ["Ta", "8b", 0.0815, 0.2525, 0.4659], ["O", "4a", 0, 0.3274, 0.4297], ["O", "8b", 0.0615, 0.0371, 0.7342], ["O", "8b", 0.0858, 0.4483, 0.1515], ["O", "8b", 0.1543, 0.1722, 0.4522], ["O", "8b", 0.251, 0.484, 0.2635]], "relaxed_in": "r²SCAN", "starting_structure": "a measured one from the Crystallography Open Database"}, "values": {"net_doping_per_cm3": [1e+18, 1e+19, 1e+20, 1e+21], "seebeck_coefficient_microvolt_per_K": {"300 K": [-523, -326, -140, -45], "600 K": [-604, -406, -213, -83], "900 K": [-660, -462, -269, -116]}, "seebeck_coefficient_with_scattering_by_density_of_states_microvolt_per_K": {"300 K": [-491, -296, -122, -4], "600 K": [-567, -369, -176, -20], "900 K": [-606, -408, -211, -42]}, "seebeck_coefficient_by_axis_microvolt_per_K": {"a": {"300 K": [null, null, -80, null], "600 K": [-544, -347, -161, -40], "900 K": [-602, -405, -215, -68]}, "b": {"300 K": [-535, -338, -147, -39], "600 K": [-606, -408, -212, -76], "900 K": [-656, -458, -262, -106]}, "c": {"300 K": [-518, -321, -136, -51], "600 K": [-605, -407, -217, -92], "900 K": [-669, -471, -278, -126]}}, "conductivity_over_relaxation_time_1e18_per_ohm_m_s": {"300 K": [0.023, 0.23, 2.3, 21], "600 K": [0.023, 0.23, 2.2, 21], "900 K": [0.022, 0.22, 2.2, 20]}, "conductivity_over_relaxation_time_by_axis_1e18_per_ohm_m_s": {"a": {"300 K": [null, null, 0.24, null], "600 K": [0.0023, 0.023, 0.19, 1.0], "900 K": [0.0017, 0.017, 0.15, 0.88]}, "b": {"300 K": [0.033, 0.34, 3.6, 31], "600 K": [0.035, 0.35, 3.6, 30], "900 K": [0.034, 0.34, 3.4, 29]}, "c": {"300 K": [0.031, 0.31, 3.0, 31], "600 K": [0.03, 0.3, 3.0, 31], "900 K": [0.03, 0.3, 3.0, 30]}}, "fermi_level_above_the_conduction_band_bottom_eV": {"300 K": [-0.09, -0.03, 0.05, 0.29], "600 K": [-0.24, -0.12, 0.02, 0.28], "900 K": [-0.41, -0.23, -0.03, 0.25]}, "conductivity_mass_in_electron_masses": {"300 K": [1.2, 1.2, 1.2, 1.3], "600 K": [1.2, 1.2, 1.3, 1.4], "900 K": [1.3, 1.3, 1.3, 1.4]}, "seebeck_mass_in_electron_masses": {"300 K": [1.3, 1.3, 1.2, 1.5], "600 K": [1.2, 1.2, 1.2, 1.5], "900 K": [1.2, 1.2, 1.2, 1.4]}, "highest_power_factor_over_relaxation_time_1e10_W_per_m_K2_s": {"300 K": 4.5, "600 K": 14, "900 K": 26}, "doping_at_that_power_factor_per_cm3": {"300 K": 9e+19, "600 K": 1e+21, "900 K": 1e+21}, "seebeck_coefficient_at_that_power_factor_microvolt_per_K": {"300 K": -152, "600 K": -83, "900 K": -116}, "with_a_coefficient_of_at_least_100_microvolt_per_K": {"highest_power_factor_over_relaxation_time_1e10_W_per_m_K2_s": {"600 K": 13}, "doping_at_that_power_factor_per_cm3": {"600 K": 6e+20}, "seebeck_coefficient_at_that_power_factor_microvolt_per_K": {"600 K": -100}}, "gap_of_these_bands_eV": 4.01}, "ground_state": {"method": "r²SCAN", "program": "dft", "energy_above_hull_meV_per_atom": 0, "magnetic_order": "none"}, "notes_on_the_results": {"notes": ["The bands are r²SCAN's, corrected by a fit to HSE06's own levels at 36 k-points. Near the edges the fit misses a point that is left out of it by about 7 meV, on average.", "The bands have a gap of 4.01 eV, against a gap of 3.30 eV in r²SCAN with spin–orbit coupling.", "The sums count the calculated bands' states within 1.2 eV of the band edges, with BoltzTraP2's limit on the Fermi function's argument (fd._FD_XMAX) set to 60. For the second set, our script finds the mean squared velocity at each energy in bins of 0.005 meV, on up to eight randomly shifted k-meshes.", "BoltzTraP2 interpolated the bands from 633 k-points that symmetry leaves distinct, and misses further points near the edges by about 1 meV. The crystal's lattice planes lie up to 12.6 Å apart, so each k-point near a band edge was put on a line of 16 across the zone, at right angles to those planes. As a check, the sums were repeated with lines of half as many, and with a Fourier series that is smoother from one line to the next, each time with other random shifts. That changes the given tables of Seebeck coefficients and conductivities by 5% or less, with a coefficient's size taken as at least 86 μV/K and at most 500. Any that it changes by over 5%, or doesn't give, is null, as is an axis's coefficient wherever its conductivity is. So is any mass or power factor that rests on one, or itself changes by over 10%, or whose best doping isn't settled.", "The values without an axis are for grains of all orientations side by side. It can conduct under 5% as well along a as it does at best, so the coefficient there is of little use.", "The highest power factor is sought among the dopings of 10¹⁷ to 10²¹ per cm³ that give the coefficient the carriers' own sign, and leave the Fermi level within 0.5 eV of the gap. At 600 and 900 K it is still rising at one of those limits. At 600 K its coefficient is under 100 μV/K in size, so the carriers' own conduction of heat would leave a poor thermoelectric.", "The remaining notes are on the crystal's structure and ground state.", "Learned potentials relaxed some other structures of this formula and put them higher, and DFT didn't calculate them, so one may still be lower.", "Without spin–orbit coupling, a wide gap in r²SCAN of an oxide of Bi is typically within about 10% of the measured edge of absorption."]}, "run_times": {"this_property": ["r²SCAN+SOC single point with band energies, 7 runs (28 atoms, 36 k-points): from 27 s (bands at 6 k-points) to 3.5 min (bands at 55 k-points) on 16 vCPUs, summing to 9.2 min.", "Gaussian-process model of a hybrid's correction to the bands, 3 runs: 2 to 4 s each on 4 vCPUs (Intel Xeon), summing to 8 s.", "HSE06+SOC single point with band energies, 5 runs (28 atoms, 15 k-points, bands at 6 k-points, light settings): 2.4 to 3.6 min each on 32 vCPUs, summing to 14 min.", "r²SCAN+SOC single point with band energies, 8 runs (28 atoms, 36 k-points): from 1.9 min (bands at 60 k-points) to 6.5 min (bands at 61 k-points) on 16 vCPUs (Intel Xeon), summing to 37 min.", "BoltzTraP2, band interpolation and Boltzmann transport, 3 runs (28 atoms, 40 bands): from 53 s (344 irreducible k-points) to 83 s (633 irreducible k-points) on 4 vCPUs (AMD EPYC), summing to 3.4 min.", "Together these used 20 vCPU-hours."]}}